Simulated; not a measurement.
{"formula": "Cu2CdGeSe2S2", "space_group": "C2", "property": "point defect", "of": {"defect": "S vacancy"}, "method": {"name": "r²SCAN supercell at one k-point, searched from several starting structures in PBEsol, corrected for its size, and set against HSE06's band edges", "program": "VASP 6.6.1, with our DFT code for the band edges and the permittivity, and pydefect 0.10.1 for the correction", "known_error": "Seven anion vacancies' levels were 0.6 eV from measured ones on average; formation energies were 0.5 eV off for Schottky and Frenkel pairs, nearly all in halides, and a like calculation of neutral oxygen vacancies was 0.8 eV off."}, "notes": ["The remaining notes are on the crystal's structure and ground state.", "r²SCAN puts Cu's and Ag's filled d levels too high, so such a compound's gap is typically 0.6 to 1.1 eV too narrow, and can close."], "caution": "Some of these results are doubtful; see the notes after them.", "structure": {"cell": {"a": 12.092, "b": 5.626, "c": 5.64, "beta": 117.02}, "sites": [["Cu", "4c", 0.2505, 0, 0.2798], ["Cd", "2a", 0, 0.4955, 0], ["Ge", "2b", 0, 0.015, 0.5], ["Se", "4c", 0.1381, 0.7775, 0.8663], ["S", "4c", 0.1313, 0.2344, 0.4021]], "relaxed_in": "r²SCAN", "starting_structure": "a calculated one from the Open Quantum Materials Database"}, "values": {"host_band_gap_eV": 1.2, "stable_charges": [0], "further_charges_may_be_stable": true, "transition_levels": [], "formation_energy_with_fermi_level_at_valence_band_top_eV": {"0": 1.34}, "formation_energy_with_fermi_level_in_mid_gap_eV": 1.34, "growth_for_these_energies": {"favours_the_defect": "most", "chemical_potentials_from_elements_at_0_K_eV": {"S": -0.71}, "in_equilibrium_with": ["the phases into which the crystal would decompose, in its place", "elemental Ge", "solid GeSe₂ from the Materials Project", "solid Cu₅Ge₂S₇ (structure by analogy)", "solid Cu₅Ge₂Se₇ (structure by analogy)"]}}, "ground_state": {"method": "r²SCAN", "program": "our DFT code", "energy_above_hull_meV_per_atom": 12, "magnetic_order": "none"}, "notes_on_the_results": {"notes": ["Charges from +2 to 0 were calculated, in a supercell of 48 atoms whose images lie 10.4 Å apart. There, at one mean-value k-point, away from Γ, VASP relaxed six defect structures with PBEsol, and then, with r²SCAN, the best at each charge that the defect held. A relaxation stops, often at its first step in the second functional, once it is predicted to gain under 4 meV more in the first or 8 meV in the second, and that gain is counted. One that runs out of steps may have up to 50 meV left. The size correction (after Kumagai and Oba) uses a static permittivity of 11.2 to 11.5 by axis, from our DFT code's perturbation theory with r²SCAN. That functional gives this crystal a direct gap of only 0.44 eV, so the permittivity is a rough one, from a coarse k-mesh that avoids the points of high symmetry.", "Aligned by the mean electrostatic potential, HSE06's valence-band top lies 0.59 eV below r²SCAN's, and its conduction-band bottom 0.15 eV above r²SCAN's, whose gap is 0.46 eV with the supercell's settings. Unless it is said below, a deep level stays put while those edges move, so its depth changes by that edge's shift.", "The defect is neutral at every Fermi level, with no level in the gap.", "At a charge of 0, its 2 nearest Cu (at first 2.28 Å away) move about 0.7 Å outwards, its nearest Ge (at first 2.27 Å away) moves about 0.35 Å inwards, and its nearest Cd (at first 2.56 Å away) moves about 0.5 Å inwards.", "These energies put the crystal 12 meV per atom above its competing phases of other formulas, which is within the functional's error, so it is taken as level with them, which narrows the chemical potentials' range or fixes them.", "No run was made at a negative charge, since the search stops where PBEsol shows no level of the defect's own for more electrons, so such a state isn't ruled out."]}, "run_times": {"this_property": ["Our DFT code, r²SCAN single point (8 atoms, 60 k-points): 11 s on 4 vCPUs (Intel Xeon 6975P-C).", "Our DFT code, HSE06 single point with band energies (8 atoms, 5×5×5 k-mesh, bands at 2 k-points): 2.0 min on 16 vCPUs (AMD EPYC).", "Our DFT code, r²SCAN single point with band energies (8 atoms, 5×5×5 k-mesh, bands at 4 k-points): 14 s on 4 vCPUs (AMD EPYC).", "Our DFT code, r²SCAN DFPT permittivity and Born charges with their ground state (8 atoms, 48 k-points): 1.8 min on 16 vCPUs (AMD EPYC).", "Our DFT code, r²SCAN DFPT Γ-point phonons with their ground state (8 atoms, 48 k-points): 12 min on 16 vCPUs (AMD EPYC).", "pydefect, finite-size charge corrections, 3 runs: 3 s each on 4 vCPUs, summing to 9 s.", "Its runs, timed or not, include those on the perfect crystal, and any on an element, but not those behind its hull of competing phases."]}}